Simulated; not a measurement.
{"material": "amorphous Zr₇₀Y₂₂La₈ oxide", "family": "amorphous high-κ oxides", "design": {"base": "Zr", "second": "Y", "second_percent": 22, "third": "La", "third_percent": 8, "fourth": null, "fourth_percent": 0, "nitrogen": 0}, "nominal_atomic_percent": {"La": 2.81, "O": 64.91, "Y": 7.72, "Zr": 24.56}, "method": "One cell of this glass, which learned potentials quenched from the melt and DFT then relaxed. One cell's values scatter about the glass's. Springs kept the hot anions from pairing. So fast a quench leaves more disorder than a real glass has, and the composition may really crystallise or unmix. VASP then calculated the cells in r²SCAN+rVV10 at one k-point, without spin. A cell counts as relaxed if no force is over 0.15 eV/Å. A learned potential proposes how the ions follow a strain or a field, and directions in which it slides are pinned. That can leave one cell's modulus a fifth too high. The moduli are Voigt's averages, an upper bound. Neighbours are counted within 1.32 times the cation's usual distance to its three nearest anions, and their means are over the cations. The mean bond length averages each kind of bond's median. The formation energy is from the elements' crystals and molecules, whose runs had their own cutoff and k-meshes, with no correction. The electrons' responses are plain r²SCAN's. The spectrum is of independent electrons on a finer mesh, with the empty bands raised by HSE06's shift. Tauc's line is fitted where α is 30,000 to 200,000 per cm, and no gap is given where it ends well below the cells' lowest transitions. The index is at 633 nm, from ε∞ in a finite field, with that spectrum's dispersion.", "check_against_measurements": {"summary": "Against measurements on dense films and bulk glasses of oxides and oxynitrides, this method's mean error, and its root-mean-square error in a change, were: density 1% low and 5% (45 cases); Young's modulus 18% low and 21% (29 cases); index 1% high and 3% (34 cases); dielectric constant κ 3% low and 37% (76 cases); Tauc gap 13% low and 23% (31 cases, and 1 with no value). Over amorphous materials of all sorts, they were 1% high and 2% for 50 bond lengths, and 1% high and 13% for 53 coordination numbers. No formation energy or thermal conductivity was compared.", "properties": {"density": {"bar": "met", "least_change_taken_as_resolved": "12%"}, "Young's modulus": {"bar": "missed, with an error in a change of 21% (23% among films), against a bar of 11% and 64% for predicting no change", "least_change_taken_as_resolved": "26%"}, "refractive index": {"bar": "missed, with an error in a change of 4.1% among films, against a bar of 3.5% and 19% for predicting no change", "least_change_taken_as_resolved": "7%"}, "dielectric constant κ": {"bar": "missed, with an error in a change of 37% (45% among films), against a bar of 15% and 90% for predicting no change", "least_change_taken_as_resolved": "57%"}, "Tauc gap": {"bar": "missed, with an error in a change of 23%, against a bar of 9% and 39% for predicting no change", "least_change_taken_as_resolved": "26%"}, "mean bond length": {"bar": "missed, with an error in a change of 2.7% among films, against a bar of 2% and 22% for predicting no change", "least_change_taken_as_resolved": "4%"}, "mean coordination number": {"bar": "missed, with an error in a change of 13% (15% among films), against a bar of 10% and 69% for predicting no change", "least_change_taken_as_resolved": "17%"}}}, "known_limit": "In the comparison with measurements, five of nine films with much La or Zr had a calculated κ of 1.6 to 1.8 times the measured one, though two of LaLuO₃ had a third too little. So a rise in κ that comes from adding either may not be real.", "atoms_in_the_cell": {"La": 3, "O": 63, "Y": 7, "Zr": 24}, "density_g_per_cm3": 5.369, "youngs_modulus_gpa": 128.009, "mean_coordination": 6.353, "mean_bond_length_angstrom": 2.197, "formation_energy_ev_per_atom": -3.697, "static_dielectric_constant": 22.747, "refractive_index": 2.113, "tauc_gap_ev": 5.199, "bulk_modulus_gpa": 112.572, "shear_modulus_gpa": 48.841, "electronic_dielectric_constant": 4.319, "hse06_gap_between_levels_at_gamma_ev": 5.099, "failures": [], "structure_from_the_learned_potential": {"cubic_cell_side_angstrom": 10.946, "positions_angstrom": {"La": [[3.302, 3.164, 0.293], [6.875, 4.025, 2.976], [8.38, 3.074, 7.405]], "O": [[8.111, 7.091, 10.056], [2.648, 8.753, 0.703], [1.056, 2.105, 1.429], [0.252, 7.39, 1.448], [3.326, 5.425, 10.688], [5.233, 10.295, 6.718], [6.78, 8.19, 4.719], [8.982, 5.271, 8.388], [10.908, 3.792, 6.64], [1.517, 5.049, 1.578], [10.621, 9.609, 7.815], [4.941, 6.564, 7.062], [5.924, 6.57, 2.929], [4.097, 10.913, 0.19], [4.583, 4.322, 1.847], [8.686, 2.403, 5.039], [3.364, 6.837, 1.927], [9.662, 4.083, 3.299], [5.997, 8.968, 9.21], [5.487, 6.168, 9.737], [3.55, 1.541, 2.134], [0.922, 5.396, 4.267], [5.678, 8.15, 0.746], [0.525, 9.674, 10.253], [0.562, 6.882, 9.476], [4.875, 4.586, 4.65], [6.167, 2.202, 6.307], [2.122, 8.756, 6.648], [1.196, 8.255, 3.955], [8.335, 10.22, 9.51], [2.027, 5.883, 7.275], [9.464, 6.977, 3.575], [7.861, 8.325, 7.202], [9.964, 4.725, 0.747], [7.42, 5.906, 5.79], [6.904, 10.689, 3.373], [3.662, 1.7, 7.236], [7.005, 5.108, 0.906], [5.348, 2.382, 10.362], [0.479, 3.962, 9.4], [10.05, 1.443, 7.897], [6.839, 1.176, 8.644], [6.372, 4.171, 8.153], [8.547, 3.149, 10.019], [1.009, 1.435, 9.842], [3.03, 7.571, 9.42], [9.536, 1.092, 0.1], [2.147, 3.083, 4.289], [3.453, 3.74, 8.698], [2.906, 10.077, 8.842], [6.905, 2.157, 1.537], [6.647, 10.688, 0.608], [9.595, 9.34, 4.774], [8.257, 8.734, 1.713], [1.394, 0.598, 6.798], [3.446, 7.036, 4.55], [5.709, 1.995, 3.737], [3.209, 0.428, 4.74], [1.438, 10.311, 2.458], [8.129, 0.076, 6.385], [4.615, 9.616, 2.818], [10.575, 6.882, 6.441], [0.118, 1.353, 4.316]], "Y": [[10.361, 0.016, 6.058], [1.923, 0.014, 0.376], [4.231, 2.508, 5.202], [3.033, 5.082, 3.321], [10.306, 8.946, 2.764], [6.963, 6.483, 8.073], [1.478, 2.432, 7.931]], "Zr": [[1.833, 6.773, 0.302], [3.2, 10.626, 6.706], [5.147, 6.074, 0.841], [8.76, 7.604, 5.463], [6.928, 10.098, 7.707], [7.204, 1.084, 4.927], [7.504, 8.839, 10.766], [5.538, 6.487, 5.104], [4.264, 9.177, 10.235], [10.211, 0.028, 9.317], [7.396, 1.426, 10.657], [2.874, 8.61, 2.807], [5.454, 0.679, 2.07], [0.045, 5.503, 8.033], [1.561, 7.084, 5.56], [3.794, 5.778, 8.606], [8.455, 5.119, 10.514], [10.876, 3.35, 4.669], [6.5, 8.668, 2.813], [10.68, 5.684, 2.541], [5.259, 2.56, 8.355], [1.924, 1.182, 3.348], [1.31, 8.676, 8.592], [10.687, 2.79, 0.039]]}}, "structure_relaxed_by_dft": {"cubic_cell_side_angstrom": 10.943, "positions_angstrom": {"La": [[3.292, 3.161, 0.292], [6.871, 4.028, 2.985], [8.373, 3.073, 7.403]], "O": [[8.127, 7.092, 10.058], [2.655, 8.745, 0.7], [1.053, 2.099, 1.44], [0.267, 7.398, 1.455], [3.33, 5.423, 10.68], [5.236, 10.321, 6.725], [6.77, 8.183, 4.729], [8.972, 5.269, 8.382], [10.909, 3.796, 6.638], [1.514, 5.035, 1.567], [10.617, 9.614, 7.807], [4.945, 6.558, 7.065], [5.922, 6.563, 2.934], [4.104, 10.893, 0.195], [4.579, 4.319, 1.846], [8.705, 2.429, 5.038], [3.358, 6.829, 1.924], [9.643, 4.086, 3.272], [6.01, 8.973, 9.21], [5.49, 6.206, 9.747], [3.554, 1.547, 2.135], [0.911, 5.394, 4.262], [5.69, 8.152, 0.758], [0.52, 9.656, 10.245], [0.556, 6.878, 9.474], [4.867, 4.581, 4.648], [6.173, 2.224, 6.304], [2.117, 8.756, 6.635], [1.19, 8.241, 3.956], [8.341, 10.22, 9.508], [2.028, 5.883, 7.285], [9.455, 6.974, 3.576], [7.864, 8.33, 7.198], [9.957, 4.738, 0.735], [7.426, 5.898, 5.795], [6.904, 10.689, 3.376], [3.654, 1.701, 7.225], [6.999, 5.11, 0.915], [5.338, 2.345, 10.359], [0.49, 3.962, 9.399], [10.046, 1.445, 7.889], [6.864, 1.196, 8.635], [6.358, 4.181, 8.193], [8.568, 3.14, 10.021], [1.012, 1.432, 9.839], [3.025, 7.572, 9.416], [9.545, 1.081, 0.115], [2.138, 3.078, 4.287], [3.457, 3.734, 8.692], [2.895, 10.069, 8.847], [6.907, 2.157, 1.534], [6.654, 10.683, 0.604], [9.587, 9.341, 4.772], [8.261, 8.741, 1.725], [1.391, 0.599, 6.8], [3.445, 7.031, 4.548], [5.702, 1.987, 3.736], [3.188, 0.422, 4.737], [1.437, 10.293, 2.451], [8.126, 0.088, 6.37], [4.614, 9.614, 2.814], [10.575, 6.887, 6.446], [0.109, 1.341, 4.306]], "Y": [[10.358, 0.02, 6.05], [1.931, 10.937, 0.362], [4.218, 2.502, 5.196], [3.027, 5.067, 3.312], [10.303, 8.958, 2.763], [6.969, 6.491, 8.079], [1.474, 2.438, 7.921]], "Zr": [[1.835, 6.774, 0.301], [3.194, 10.616, 6.703], [5.149, 6.075, 0.852], [8.76, 7.595, 5.464], [6.938, 10.107, 7.708], [7.21, 1.099, 4.913], [7.513, 8.839, 10.77], [5.534, 6.481, 5.107], [4.264, 9.152, 10.221], [10.217, 0.033, 9.313], [7.41, 1.427, 10.655], [2.871, 8.606, 2.815], [5.447, 0.671, 2.057], [0.036, 5.501, 8.036], [1.565, 7.074, 5.557], [3.795, 5.768, 8.606], [8.435, 5.115, 10.508], [10.836, 3.337, 4.664], [6.502, 8.67, 2.821], [10.676, 5.685, 2.535], [5.258, 2.55, 8.347], [1.908, 1.186, 3.325], [1.296, 8.667, 8.582], [10.681, 2.799, 0.044]]}}, "run_times": ["melt and quench on the learned potential PET-MAD-S 1.6 (with VASP's single points, to correct its pressure), 6 runs (97 to 102 atoms): 8,695 to 11,865 s each on 4 vCPUs (AMD EPYC).", "r²SCAN+rVV10 relaxation in VASP, 6 runs (97 to 102 atoms): 365 to 1,130 s each on 16 vCPUs (AMD EPYC, Intel Xeon).", "r²SCAN response to a field in VASP, 4 runs (97 to 102 atoms): 2,381 to 4,067 s each on 16 vCPUs (AMD EPYC).", "r²SCAN+rVV10 force constants in VASP, 4 runs (97 to 102 atoms): 659 to 855 s each on 16 vCPUs (AMD EPYC, Intel Xeon).", "r²SCAN+rVV10 elastic constants in VASP, 6 runs (97 to 102 atoms): 1,037 to 2,238 s each on 16 vCPUs (AMD EPYC, Intel Xeon).", "HSE06 levels in VASP, 4 runs (97 to 102 atoms): 255 to 576 s each on 16 vCPUs (AMD EPYC, Intel Xeon).", "r²SCAN optical spectrum in VASP, 4 runs (97 to 102 atoms): 814 to 1,488 s each on 16 vCPUs (AMD EPYC, Intel Xeon)."]}